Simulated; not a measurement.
{"material": "amorphous Si₆₆B₂₁Ca₁₃ oxynitride with 16% N", "family": "silicate glasses and oxynitrides", "design": {"base": "Si", "second": "Ca", "second_percent": 13, "third": "B", "third_percent": 21, "fourth": null, "fourth_percent": 0, "nitrogen": 16}, "nominal_atomic_percent": {"B": 7.97, "Ca": 4.93, "N": 9.93, "O": 52.11, "Si": 25.05}, "method": "One cell of this glass, which learned potentials quenched from the melt and DFT then relaxed. One cell's values scatter about the glass's. Springs kept the hot anions from pairing. So fast a quench leaves more disorder than a real glass has, and the composition may really crystallise or unmix. VASP then calculated the cells in r²SCAN+rVV10 at one k-point, without spin. A cell counts as relaxed if no force is over 0.15 eV/Å. A learned potential proposes how the ions follow a strain or a field, and directions in which it slides are pinned. That can leave one cell's modulus a fifth too high. The moduli are Voigt's averages, an upper bound. Neighbours are counted within 1.32 times the cation's usual distance to its three nearest anions, and their means are over the cations. The mean bond length averages each kind of bond's median. The formation energy is from the elements' crystals and molecules, whose runs had their own cutoff and k-meshes, with no correction. The electrons' responses are plain r²SCAN's. The spectrum is of independent electrons on a finer mesh, with the empty bands raised by HSE06's shift. Tauc's line is fitted where α is 30,000 to 200,000 per cm, and no gap is given where it ends well below the cells' lowest transitions. The index is at 633 nm, from ε∞ in a finite field, with that spectrum's dispersion.", "check_against_measurements": {"summary": "Against measurements on dense films and bulk glasses of oxides and oxynitrides, this method's mean error, and its root-mean-square error in a change, were: density 1% low and 5% (45 cases); Young's modulus 18% low and 21% (29 cases); index 1% high and 3% (34 cases); dielectric constant κ 3% low and 37% (76 cases); Tauc gap 13% low and 23% (31 cases, and 1 with no value). Over amorphous materials of all sorts, they were 1% high and 2% for 50 bond lengths, and 1% high and 13% for 53 coordination numbers. No formation energy or thermal conductivity was compared.", "properties": {"density": {"bar": "met", "least_change_taken_as_resolved": "12%"}, "Young's modulus": {"bar": "missed, with an error in a change of 21% (23% among films), against a bar of 11% and 64% for predicting no change", "least_change_taken_as_resolved": "26%"}, "refractive index": {"bar": "missed, with an error in a change of 4.1% among films, against a bar of 3.5% and 19% for predicting no change", "least_change_taken_as_resolved": "7%"}, "dielectric constant κ": {"bar": "missed, with an error in a change of 37% (45% among films), against a bar of 15% and 90% for predicting no change", "least_change_taken_as_resolved": "45%"}, "Tauc gap": {"bar": "missed, with an error in a change of 23%, against a bar of 9% and 39% for predicting no change", "least_change_taken_as_resolved": "26%"}, "mean bond length": {"bar": "missed, with an error in a change of 2.7% among films, against a bar of 2% and 22% for predicting no change", "least_change_taken_as_resolved": "4%"}, "mean coordination number": {"bar": "missed, with an error in a change of 13% (15% among films), against a bar of 10% and 69% for predicting no change", "least_change_taken_as_resolved": "17%"}}}, "caution": "Some of these results are doubtful; see the notes after them.", "atoms_in_the_cell": {"B": 8, "Ca": 5, "N": 10, "O": 52, "Si": 25}, "density_g_per_cm3": 2.432, "youngs_modulus_gpa": 84.551, "mean_coordination": 4.105, "mean_bond_length_angstrom": 1.777, "formation_energy_ev_per_atom": -2.598, "static_dielectric_constant": 5.242, "refractive_index": 1.588, "tauc_gap_ev": 6.352, "bulk_modulus_gpa": 47.466, "shear_modulus_gpa": 35.138, "electronic_dielectric_constant": 2.485, "hse06_gap_between_levels_at_gamma_ev": 5.308, "failures": [], "structure_from_the_learned_potential": {"cubic_cell_side_angstrom": 11.048, "positions_angstrom": {"B": [[9.417, 5.291, 3.107], [9.199, 5.352, 8.217], [7.613, 0.571, 0.711], [2.77, 1.382, 10.187], [3.658, 2.252, 3.456], [6.03, 2.793, 6.931], [6.465, 2.832, 10.823], [3.687, 9.534, 7.98]], "Ca": [[6.552, 5.607, 1.617], [1.185, 9.574, 4.691], [7.136, 4.913, 5.298], [9.167, 8.607, 2.084], [3.621, 3.846, 0.324]], "N": [[9.98, 2.698, 6.239], [7.664, 9.311, 6.742], [3.009, 5.189, 4.572], [7.443, 1.68, 10.979], [10.301, 1.114, 10.313], [1.429, 8.946, 0.262], [5.842, 8.177, 4.916], [8.978, 5.014, 1.822], [4.074, 1.688, 9.81], [0.2, 9.546, 9.219]], "O": [[6.414, 5.824, 9.512], [0.215, 9.267, 2.717], [9.237, 0.209, 5.642], [3.913, 10.212, 4.851], [7.895, 9.576, 4.043], [10.02, 8.688, 5.368], [9.87, 6.546, 3.543], [10.381, 4.882, 8.636], [6.986, 8.504, 9.204], [2.52, 6.212, 7.029], [9.678, 8.067, 0.094], [0.588, 7.018, 9.605], [3.226, 2.388, 4.745], [4.123, 1.079, 2.96], [3.117, 7.87, 4.998], [2.077, 0.231, 9.917], [7.921, 10.608, 1.337], [0.145, 4.994, 0.165], [3.73, 10.874, 7.819], [8.741, 10.483, 8.941], [10.743, 2.766, 1.324], [6.342, 3.243, 9.472], [10.282, 5.542, 6.022], [2.62, 3.676, 6.892], [9.084, 3.631, 10.561], [8.743, 6.597, 8.553], [4.376, 8.741, 7.097], [7.245, 2.585, 6.293], [0.883, 0.383, 1.403], [4.095, 5.675, 1.8], [2.962, 8.941, 8.964], [1.907, 2.256, 10.945], [5.188, 1.843, 7.271], [10.817, 0.608, 7.684], [7.03, 7.703, 2.423], [5.883, 3.541, 0.714], [6.458, 6.859, 7.216], [1.769, 4.721, 9.207], [8.359, 4.497, 7.515], [3.654, 3.367, 2.666], [2.708, 9.945, 2.554], [0.814, 7.119, 5.123], [8.567, 2.051, 8.519], [9.328, 4.261, 4.107], [4.114, 4.863, 8.911], [8.271, 6.96, 5.432], [0.755, 0.635, 5.22], [5.779, 4.159, 7.168], [5.649, 4.872, 3.741], [6.16, 10.947, 8.676], [0.87, 3.733, 4.826], [5.416, 9.824, 2.796]], "Si": [[5.69, 4.544, 8.777], [1.808, 9.72, 9.821], [4.788, 0.852, 8.524], [1.275, 9.865, 1.688], [7.176, 7.001, 8.688], [0.416, 5.446, 9.703], [10.598, 1.032, 6.13], [10.116, 6.981, 5.14], [6.52, 8.801, 3.435], [8.907, 2.094, 10.101], [9.951, 4.136, 0.818], [7.361, 9.887, 8.377], [10.312, 10.933, 9.034], [4.041, 10.544, 3.243], [2.765, 4.891, 7.956], [8.61, 2.898, 7.183], [4.121, 4.925, 3.206], [11.038, 8.302, 10.429], [2.43, 3.704, 5.268], [7.059, 7.851, 6.075], [2.308, 6.527, 5.415], [10.427, 4.059, 5.32], [4.367, 8.774, 5.488], [0.445, 1.6, 0.454], [8.733, 9.765, 5.453]]}}, "structure_relaxed_by_dft": {"cubic_cell_side_angstrom": 11.021, "positions_angstrom": {"B": [[9.393, 5.297, 3.097], [9.183, 5.341, 8.178], [7.573, 0.558, 0.725], [2.77, 1.388, 10.178], [3.656, 2.256, 3.421], [6.009, 2.777, 6.894], [6.427, 2.808, 10.787], [3.687, 9.508, 7.974]], "Ca": [[6.522, 5.602, 1.581], [1.182, 9.543, 4.703], [7.117, 4.885, 5.265], [9.157, 8.559, 2.087], [3.576, 3.88, 0.304]], "N": [[9.971, 2.697, 6.228], [7.636, 9.293, 6.731], [3.009, 5.183, 4.558], [7.402, 1.658, 10.95], [10.274, 1.104, 10.297], [1.416, 8.91, 0.279], [5.829, 8.148, 4.891], [8.951, 5.019, 1.815], [4.063, 1.708, 9.783], [0.215, 9.518, 9.191]], "O": [[6.413, 5.799, 9.495], [0.207, 9.236, 2.738], [9.224, 0.222, 5.64], [3.928, 10.208, 4.841], [7.885, 9.552, 4.038], [9.998, 8.673, 5.38], [9.846, 6.548, 3.538], [10.354, 4.858, 8.619], [6.957, 8.486, 9.196], [2.499, 6.201, 7.013], [9.64, 8.063, 0.081], [0.587, 6.989, 9.584], [3.244, 2.387, 4.719], [4.105, 1.08, 2.912], [3.102, 7.873, 4.99], [2.09, 0.22, 9.942], [7.899, 10.567, 1.347], [0.143, 4.966, 0.175], [3.704, 10.851, 7.806], [8.724, 10.457, 8.923], [10.696, 2.747, 1.34], [6.326, 3.22, 9.431], [10.268, 5.532, 6.025], [2.618, 3.661, 6.877], [9.045, 3.614, 10.541], [8.726, 6.589, 8.514], [4.38, 8.726, 7.082], [7.229, 2.566, 6.259], [0.883, 0.373, 1.422], [4.072, 5.691, 1.778], [2.977, 8.91, 8.969], [1.892, 2.256, 10.937], [5.162, 1.829, 7.23], [10.811, 0.618, 7.674], [7.027, 7.679, 2.408], [5.841, 3.538, 0.692], [6.431, 6.842, 7.203], [1.774, 4.697, 9.195], [8.336, 4.486, 7.479], [3.641, 3.376, 2.636], [2.704, 9.903, 2.561], [0.809, 7.109, 5.104], [8.537, 2.038, 8.493], [9.307, 4.265, 4.1], [4.113, 4.871, 8.878], [8.257, 6.938, 5.426], [0.778, 0.635, 5.21], [5.761, 4.147, 7.131], [5.64, 4.87, 3.707], [6.139, 10.928, 8.661], [0.877, 3.722, 4.805], [5.415, 9.807, 2.777]], "Si": [[5.685, 4.527, 8.744], [1.816, 9.688, 9.819], [4.769, 0.86, 8.5], [1.268, 9.824, 1.703], [7.157, 6.986, 8.674], [0.416, 5.418, 9.686], [10.592, 1.039, 6.121], [10.089, 6.972, 5.139], [6.513, 8.779, 3.419], [8.869, 2.075, 10.08], [9.912, 4.118, 0.825], [7.339, 9.868, 8.365], [10.297, 10.902, 9.013], [4.038, 10.523, 3.227], [2.759, 4.881, 7.937], [8.587, 2.883, 7.158], [4.107, 4.933, 3.183], [11.01, 8.275, 10.4], [2.437, 3.692, 5.251], [7.037, 7.829, 6.06], [2.303, 6.518, 5.396], [10.41, 4.054, 5.307], [4.365, 8.761, 5.473], [0.438, 1.589, 0.47], [8.714, 9.752, 5.455]]}}, "notes_on_the_results": {"known_limit": "Over the 6 cells of amorphous Si₆₆B₂₁Ca₁₃ oxynitride with 16% N, 3 of the 48 B atoms have only two neighbours. The learned potential's fast quench often leaves such atoms, so boron's coordination here, and the properties that depend on it, needn't be a real glass's."}, "run_times": ["melt and quench on the learned potential PET-MAD-S 1.6 (with VASP's single points, to correct its pressure), 6 runs (100 to 103 atoms): 2,940 to 3,898 s each on 4 vCPUs (Intel Xeon).", "r²SCAN+rVV10 relaxation in VASP, 6 runs (100 to 103 atoms): 255 to 893 s each on 16 vCPUs (AMD EPYC, Intel Xeon).", "r²SCAN response to a field in VASP, 4 runs (100 atoms): 844 to 1,284 s each on 16 vCPUs (AMD EPYC, Intel Xeon).", "r²SCAN response to a field in VASP (again, by damped steps, as the Born charges had missed their sum rule), 2 runs (100 atoms): 1,314 to 1,530 s each on 16 vCPUs (Intel Xeon).", "r²SCAN+rVV10 force constants in VASP, 4 runs (100 atoms): 373 to 809 s each on 16 vCPUs (AMD EPYC, Intel Xeon).", "r²SCAN+rVV10 elastic constants in VASP, 6 runs (100 to 103 atoms): 841 to 1,609 s each on 16 vCPUs (AMD EPYC).", "HSE06 levels in VASP, 4 runs (100 atoms): 139 to 174 s each on 16 vCPUs (AMD EPYC).", "r²SCAN optical spectrum in VASP, 4 runs (100 atoms): 394 to 576 s each on 16 vCPUs (AMD EPYC, Intel Xeon)."]}